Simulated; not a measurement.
{"formula": "Tl2PbMnO6", "space_group": "R3", "property": "Bader charges", "method": {"name": "r²SCAN, with Bader's analysis of the density", "program": "our DFT code", "known_error": "In our tests on over 100 crystals, our DFT code's and VASP's mean charges of an element differed by 0.01 e in the median, and by about 0.3 e at most, in perchlorates, where our DFT code's match a calculation with all the electrons."}, "notes": ["A Bader charge is not an oxidation state: in a salt it's usually smaller, and in an alloy it also counts how the atoms share the space.", "Our own script averages the atoms' charges, and gives any maximum of the density on a bond between two like atoms of a non-metal or metalloid to those atoms.", "The values leave out spin–orbit coupling.", "The remaining notes are on the crystal's structure and ground state.", "r²SCAN can choose the wrong magnetic order, or give one to a crystal that really has none."], "caution": "The crystal's structure or ground state is in some doubt; see the notes after the results.", "values": {"mean_charges_e": {"Tl": 1.56, "Pb": 1.44, "Mn": 1.98, "O": -1.09}, "mean_basin_volumes_Å3": {"Tl": 16.6, "Pb": 19.7, "Mn": 7.0, "O": 12.8}}, "structure": {"cell": {"a": 5.626, "c": 14.961}, "sites": [["Tl", "3a", 0, 0, 0], ["Tl", "3a", 0, 0, 0.4805], ["Pb", "3a", 0, 0, 0.2194], ["Mn", "3a", 0, 0, 0.6937], ["O", "9b", 0.0166, 0.2699, 0.6118], ["O", "9b", 0.0305, 0.6469, 0.4271]], "relaxed_in": "r²SCAN", "starting_structure": "a calculated one from the Alexandria database"}, "ground_state": {"method": "r²SCAN", "program": "our DFT code", "energy_above_hull_meV_per_atom": 112, "magnetic_order": "antiferromagnetic"}, "notes_on_the_results": {"notes": ["The remaining notes are on the crystal's structure and ground state.", "Without a U, the gap in r²SCAN of a compound with moments on an open d shell can be several times too narrow."]}, "run_times": {"this_property": ["Our DFT code, r²SCAN single point with Bader charges (20 atoms, 160 k-points, spin-polarised): 6.0 min on 16 vCPUs (Intel Xeon)."]}}